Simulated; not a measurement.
{"formula": "GdTe", "space_group": "Fm-3m", "property": "phonon-limited electrical resistivity", "method": {"name": "Harmonic phonons and their coupling to each spin's electrons by linear response in PBEsol, without spin–orbit coupling, and then the Boltzmann equation with the spins held in the ground state's order, whose result our own script scales to the converged plasma energies", "program": "dft", "known_error": "It leaves out magnons and disorder of the spins, and in our tests it gave 0.24 to 0.79 times the measured resistivities of seven magnets that are ordered at 300 K, and Fe's current a polarisation of 21%, against 77% measured in a film (arXiv:2412.20531), but no crystal in those tests has f electrons among its bands."}, "notes": ["The mesh of phonons stands for a supercell 12 Å wide.", "The resistivity that is given without an axis is the inverse of the conductivity's mean over directions, any mean free path is a mean too, and each plasma energy a root mean square.", "Magnons and disorder of the spins are left out. They add to the resistivity and mix the two spins' currents, the more so the nearer the ordering temperature is, which isn't calculated here. PBEsol treats the f electrons of Gd as ordinary band electrons, which is wrong where they are nearly localised.", "A magnet's phonons are interpolated plainly, with no correction from the mesh for the Fermi surface, which can put λ a fifth or more off.", "These numbers are for spins that are held in order, which can itself make directions differ. If the real crystal orders only below 300 K, or not at all, then at 300 K its current isn't polarised, and any disordered moments may scatter more than the phonons do.", "It's in PBEsol since we don't run r²SCAN's linear response on magnets.", "The remaining notes are on the crystal's structure and ground state.", "A real form can lie above another if it is made at high pressure or temperature. DFT can also misrank two forms, as r²SCAN puts rutile above anatase, and hcp Co above bcc."], "caution": "The crystal's structure or ground state is in some doubt; see the notes after the results.", "values": {"resistivity_300K_microohm_cm": 31, "principal_resistivity_300K_microohm_cm": [26, 26, 50], "current_weighted_mean_free_path_300K_nm": 6.1, "size_of_the_currents_spin_polarisation_percent": 0, "carriers_by_spin": {"each": {"plasma_energy_eV": 2.2, "states_at_fermi_level_per_eV_per_atom": 0.51, "electron_phonon_coupling_lambda": 0.22, "transport_electron_phonon_coupling": 0.26}}}, "measured": ["Measured: resistivity 700 μΩ cm (cubic)."], "structure": {"cell": {"a": 6.193}, "sites": [["Gd", "4a", 0, 0, 0], ["Te", "4b", 0.5, 0.5, 0.5]], "relaxed_in": "r²SCAN+rVV10", "starting_structure": "a calculated one from the Materials Project"}, "ground_state": {"method": "r²SCAN+rVV10", "program": "dft", "energy_above_hull_meV_per_atom": 40, "magnetic_order": "antiferromagnetic"}, "notes_on_the_results": {"notes": ["The values aren't for the structure given, but for the one to which it relaxes again in PBEsol without dispersion forces, where its volume is 2.2% smaller. The moments within its atoms' spheres are 4% below the ground state's.", "The two spins conduct alike along every direction, so the current isn't polarised.", "Any mean free path isn't scaled to the converged plasma energies, and its convergence wasn't checked. With an eighth of the points on the mesh for the Fermi surface, the resistivity differs by up to 2%. For any spin that carries much of the current, the full mesh's density of states is within 3% of the converged one. The phonons' own mesh wasn't refined. At q = (0.25, 0.25, 0.75) and q = (0.25, 0.25, −0.25) in the reciprocal axes of the cell that is given, where a distortion would double the magnetic cell, the phonons are merely interpolated, so an instability there could be missed.", "The remaining notes are on the crystal's structure and ground state.", "The crystal lies 40 meV per atom above another structure of this formula, one from the Materials Project in space group P-6m2.", "In its magnetic order, a distortion strains the crystal by up to 0.3%, which is averaged out in the structure that is given.", "r²SCAN+rVV10 can choose the wrong magnetic order in a metal."]}, "run_times": {"this_property": ["PBEsol single point (4 atoms, 108 k-points, spin-polarised): 5 s on 4 vCPUs (Intel Xeon).", "PBEsol relaxation (4 atoms, 392 k-points, spin-polarised, 4 steps): 13 s on 4 vCPUs (Intel Xeon).", "PBEsol relaxation (4 atoms, 2,048 k-points, spin-polarised, 4 steps): 8 s on 16 vCPUs (AMD EPYC).", "PBEsol DFPT electron–phonon coupling with its ground state and Boltzmann resistivity (4 atoms, 432 k-points, 16-point q-mesh, 8,192-point fine k- and q-mesh, spin-polarised): 17 min on 60 vCPUs (Intel Xeon).", "Together these used 17 vCPU-hours."]}}